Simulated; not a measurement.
{"formula": "ZrSb2", "space_group": "Pnnm", "property": "optical response and colour of a metal", "method": {"name": "r²SCAN", "program": "dft", "known_error": "In our tests on 21 metals, its reflectance near 633 nm missed the measured one by 4 percentage points in the median, but by 19 to 28 in copper, TiN and AuAl₂, and in an earlier test by 38 in VN."}, "notes": ["The spectrum is that of independent particles, without local fields or spin–orbit coupling. The free electrons' damping isn't calculated, but taken as 0.1 eV. The transitions between bands are smeared by 0.1 eV, and their lifetimes, which would smooth peaks and dips, are left out.", "A reflectance is a flat surface's at normal incidence, and the colour is that of its mirror reflection in daylight. They and ε are means over polarisations. The film is free-standing and has that mean ε, and the sunlight is AM1.5G. The sphere is far smaller than the wavelength, and a value for a range is a mean over photon energy. The dip is the lowest clear local minimum from 390 to 750 nm, and its place is only rough.", "The lowest plasmon is taken as the first energy at which ε₁ rises through zero with an ε₂ under 2, or under 5 if that zero is sharp. The strongest peak of energy loss can lie far higher. Over 8 eV ε₁ often grazes zero, so the plasmon can be many eV wide, and another zero could have counted. Its energy hasn't been tested against measurement."], "values": {"unscreened_plasma_energy_of_free_electrons_eV": 1.63, "least_unscreened_plasma_energy_over_polarisations_eV": 1.22, "polarisation_of_plasmon_and_onset": "along b", "lowest_plasmon_eV": 16.79, "interband_onset_eV": null, "reflectance_percent": {"450 nm": 52, "550 nm": 50, "633 nm": 52, "650 nm": 52}, "permittivity_at_633_nm": {"ε1": 9.2, "ε2": 24}, "dip_in_reflectance": {"wavelength_nm": 560, "reflectance_percent": 50}, "interband_ε2": {"0.5 eV": 42, "0.75 eV": 39, "1 eV": 37, "1.25 eV": 33, "1.5 eV": 25, "2 eV": 23, "3 eV": 20, "5 eV": 11}, "colour_CIELAB": {"L*": 77, "a*": 1, "b*": -1, "C*": 1}, "sunlight_absorbed_by_an_opaque_piece_percent": 46, "daylight_through_a_10_nm_film_percent": 20, "width_of_hyperbolic_range_eV": 0.0, "absorption_of_a_small_sphere_in_water_um2_per_um3": {"400 to 700 nm": 10, "700 to 1350 nm": 4.0}, "mean_interband_ε2_from_800_to_2500_nm": 35}, "structure": {"cell": {"a": 10.059, "b": 15.064, "c": 3.924}, "sites": [["Zr", "4g", 0.0198, 0.2509, 0], ["Zr", "4g", 0.1689, 0.5071, 0], ["Sb", "4g", 0.1163, 0.0582, 0], ["Sb", "4g", 0.2714, 0.6978, 0], ["Sb", "4g", 0.3366, 0.3408, 0], ["Sb", "4g", 0.4883, 0.8976, 0]], "relaxed_in": "r²SCAN", "starting_structure": "a measured one from the Crystallography Open Database"}, "ground_state": {"method": "r²SCAN", "program": "dft", "energy_above_hull_meV_per_atom": 0, "magnetic_order": "none"}, "notes_on_the_results": {"notes": ["The free electrons' plasma energy is 1.63 eV (1.2 along a, 2.0 along b and 1.6 along c). The plasmon is given for light polarised along b, where the crystal conducts best. That polarisation's ε₁ first rises through zero at 0.20 eV, but with an ε₂ of 81 that is too damped to count as a plasmon. The lowest zero that is sharp, or has little loss, is the plasmon at 16.79 eV.", "For light polarised along b, the ε₂ of the transitions between bands is already over 1 at 0.3 eV, the lowest energy that is looked at, so no onset is given. A clear window, in which it stays under 1 just above the plasmon, is looked for only where the plasmon lies under 5 eV.", "At 633 nm, depending on the polarisation, it reflects 55% along a, 50% along b and 51% along c, a contrast of 4 points by the unrounded values.", "The absorption of a small sphere of it in water has no strong, clear peak between 0.5 and 5 eV, but rises to 48 μm² per μm³ by 5 eV. The sphere's plasmon needs ε₁ near −3.5 and a small ε₂.", "From 3.37 eV to 3.75 eV, ε₁ is negative for one polarisation and positive for another. But to count as hyperbolic it has to be larger in size than ε₂ in both, and no such range is 0.05 eV wide. Within that stretch it comes nearest at 3.55 eV, where ε is −1.9 + 18i along a, 2.0 + 20i along b and −0.81 + 17i along c."]}, "run_times": {"this_property": ["r²SCAN single point with independent-particle optics (24 atoms, 96 k-points, 204 empty bands): 75 min on 16 vCPUs (AMD EPYC)."]}}